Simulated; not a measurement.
{"step": "Hf–O + H₂S → Hf–SH + H–O", "site": "one of the stack's own Hf–O bonds", "place": "0.3 Å into the monoclinic HfO₂ from interface 1, monoclinic HfO₂(001) under amorphous SiO₂", "stack": "monoclinic HfO₂(001) on amorphous SiO₂", "series": ["the reactions of one bond (at Hf47–O265, one of the stack's own Hf–O bonds) in a stack of monoclinic HfO₂(001) on amorphous SiO₂, by the reagent"], "model": "The clean cell has 267 atoms and is 11.5 × 11.6 Å in the plane. It repeats 13 Å of monoclinic HfO₂ and 14 Å of amorphous SiO₂, with no vacuum. The periodic stack has 13 Å of monoclinic HfO₂(001), at its own lattice, and 14 Å of amorphous SiO₂, with two abrupt interfaces and no hydrogen. The glass was melted and quenched between the crystal's faces, with springs to keep the crystal whole, on the learned potential NEP89, and then annealed on the learned potential PET-MAD, while a restraint kept the layers from polarising along the normal. This one was chosen from 8 that r²SCAN relaxed, by their energies, gaps, built-in fields and odd coordinations. r²SCAN aged it by keeping whichever of 377 local disturbances lowered it, and relaxed its atoms and its period. It is one model of many possible local structures.", "method": "Plane-wave PAW DFT in our DFT code, with waves that fade out about a cutoff of 510 eV and end at 561, the one k-point (¼, ¼, ¼) and 0.01 eV of Gaussian smearing. A model of springs sketched routes for this step, with its possible partners and the sides from which they meet. A learned potential followed those, and proposed 2 routes. The meta-GGA r²SCAN took a single point at each one's top, and relaxed the ends of each, with all atoms free in a fixed lattice. It ran a climbing-image nudged elastic band of five inner images on 1 of them. The screened hybrid HSE06 then relaxed that route's ends and band again. The values in the double range-separated hybrid HISS are single points on HSE06's structures. The values in r²SCAN+rVV10 and the GGA RPBE are single points on r²SCAN's structures. The periodic images of each stage's fitted dipole are removed by this study's own model of layered dielectrics. Every functional's start, top and end were solved with a search for lower electronic states. This is one step at one site of one model, and another mechanism can be lower. The energies have no vibrations, tunnelling or temperature.", "known_errors": "Against 10 measured activation energies of H₂'s reaction with dangling bonds and of the H's loss, with zero-point terms, HSE06 was 0.35 eV off on average (16% of their size). That missed our marks, but beat predicting no change between like cases. The others' mean misses were: HISS 0.36 eV (17%), r²SCAN 0.39 eV (18%). At the Si and Ge of a channel, its barriers counted from H₂ in the gas were on average 0.33 eV too low (21%), and its energies to free an H atom 0.48 eV too high (18%). Some of the measured barriers count from H₂ dissolved in the oxide, which could move that first error by 0.1 eV (6%) either way. Those are all in Si, SiGe, SiC or SiO₂, and no other material's, passivant's or step's energy was checked. In 162 cases drawn at random, a wider search from another seed found a top over 0.1 eV lower in r²SCAN for 11, by up to 1.05 eV (65% of its barrier). In 124 cases, VASP's r²SCAN barrier on the same structures differed by 0.01 eV on average (0.9%).", "conventions": "The reaction energy is the end's less the start's. Each is this route's own local minimum, with the reactants or the products side by side, and their lowest form can lie well under it. Atoms keep their numbers in the clean stack, but for added ones and the site's own H, which follow those, and z runs across the layers. Each near atom is given in one periodic image, so a bond may cross the cell's edge. An IAO charge is an atom's charge in our DFT code's intrinsic atomic orbitals.", "bonds_in_HSE06": {"broken": ["Hf47–O105", "S268–H270"], "formed": ["Hf47–S268", "O265–H270"]}, "barrier_eV": {"HSE06": 0.72, "HISS": 0.85, "r²SCAN": 0.69, "r²SCAN+rVV10": 0.68, "RPBE": 0.55}, "reverse_barrier_eV": {"HSE06": 0.55, "HISS": 0.62, "r²SCAN": 0.47, "r²SCAN+rVV10": 0.46, "RPBE": 0.44}, "reaction_energy_eV": {"HSE06": 0.17, "HISS": 0.23, "r²SCAN": 0.21, "r²SCAN+rVV10": 0.23, "RPBE": 0.11}, "eV over the neutral site alone and H₂S in the gas": {"start": {"HSE06": 0.57, "HISS": 0.43, "r²SCAN": 0.26, "r²SCAN+rVV10": -0.14, "RPBE": 1.41}, "top": {"HSE06": 1.29, "HISS": 1.28, "r²SCAN": 0.95, "r²SCAN+rVV10": 0.54, "RPBE": 1.96}, "end": {"HSE06": 0.74, "HISS": 0.66, "r²SCAN": 0.48, "r²SCAN+rVV10": 0.08, "RPBE": 1.52}}, "agreement_of_the_functionals": {"spread_of_the_barrier": "0.30 eV, or 42% of HSE06's barrier", "all_give_the_reaction_energy_one_sign": true}, "paths": {"HSE06": {"distance_along_it_angstrom": [0.0, 0.54, 1.15, 1.74, 2.27, 2.95, 3.24], "uncorrected_energy_eV": [0.0, 0.02, 0.19, 0.72, 0.38, 0.18, 0.17], "lengths_angstrom": {"Hf47–O105": [2.69, 2.7, 2.73, 2.79, 2.86, 2.97, 3.01], "Hf47–O265": [2.38, 2.4, 2.45, 2.48, 2.55, 2.6, 2.61], "Hf47–S268": [3.54, 3.5, 3.32, 3.04, 2.8, 2.65, 2.63], "O265–H270": [2.34, 2.2, 1.87, 1.25, 1.0, 0.97, 0.97], "S268–H270": [1.34, 1.34, 1.36, 1.66, 2.11, 2.61, 2.75]}}, "r²SCAN": {"distance_along_it_angstrom": [0.0, 0.61, 1.13, 1.74, 2.21, 2.71, 3.17], "uncorrected_energy_eV": [0.0, 0.03, 0.17, 0.69, 0.43, 0.26, 0.21], "lengths_angstrom": {"Hf47–O105": [2.67, 2.68, 2.71, 2.77, 2.84, 2.92, 2.98], "Hf47–O265": [2.4, 2.42, 2.47, 2.5, 2.56, 2.61, 2.62], "Hf47–S268": [3.55, 3.49, 3.34, 3.05, 2.84, 2.68, 2.65], "O265–H270": [2.31, 2.16, 1.88, 1.24, 1.01, 0.98, 0.97], "S268–H270": [1.34, 1.34, 1.36, 1.67, 2.08, 2.43, 2.73]}}}, "hydrogen's_vibrations_in_r²SCAN": {"moving_atoms_with_all_others_held": ["H270"], "harmonic_modes_per_cm": {"start": [613, 785, 2636], "top": ["928i", 1156, 1230], "end": [659, 880, 3515]}, "zero_point_energy_to_add_eV": {"barrier": {"H": -0.102, "D": -0.072}, "reverse_barrier": {"H": -0.165, "D": -0.117}, "reaction_energy": {"H": 0.063, "D": 0.045}}}, "rates": {"about": "Estimates as (kT/h) exp(−barrier/kT), with any zero-point term above, and with no entropy or tunnelling. They are for atoms that already lie as at that end, so the supply of a reactant isn't in them. A barrier under 0.15 eV has none, nor has a path with no top between its ends, or an end that is held or that lies over a dip. The isotope ratio is from the harmonic partition functions of the modes above. An error of 0.1 eV is a factor of 18 at 125 °C, and of 6 at 400 °C.", "forward at 125 °C": {"log10_per_second": {"HSE06": 5.1, "HISS": 3.5, "r²SCAN": 5.5, "r²SCAN+rVV10": 5.6, "RPBE": 7.2}, "spread_in_decades": 3.7, "rate_over_that_with_D_for_every_moving_H": 2.7}, "forward at 400 °C": {"log10_per_second": {"HSE06": 8.5, "HISS": 7.5, "r²SCAN": 8.7, "r²SCAN+rVV10": 8.8, "RPBE": 9.8}, "spread_in_decades": 2.3, "rate_over_that_with_D_for_every_moving_H": 2.0}, "reverse at 125 °C": {"log10_per_second": {"HSE06": 8.0, "HISS": 7.2, "r²SCAN": 9.1, "r²SCAN+rVV10": 9.2, "RPBE": 9.4}, "spread_in_decades": 2.2, "rate_over_that_with_D_for_every_moving_H": 4.6}, "reverse at 400 °C": {"log10_per_second": {"HSE06": 10.3, "HISS": 9.7, "r²SCAN": 10.9, "r²SCAN+rVV10": 10.9, "RPBE": 11.1}, "spread_in_decades": 1.4, "rate_over_that_with_D_for_every_moving_H": 2.6}}, "electrons_in_HSE06": {"gap of monoclinic HfO₂, eV": 5.68, "start": {"iao_charges": {"S268": -0.06, "H269": 0.15, "H270": 0.15, "Hf47": 1.63, "O265": -0.86}, "localised orbitals over the valence edge of monoclinic HfO₂": [{"eV": 0.5, "spin": "both", "filling": 1.0, "largest_shares": {"S268": 0.51, "O129": 0.08}}]}, "top": {"iao_charges": {"S268": -0.32, "H269": 0.14, "H270": 0.27, "Hf47": 1.6, "O265": -0.83}, "localised orbitals over the valence edge of monoclinic HfO₂": [{"eV": 0.48, "spin": "both", "filling": 1.0, "largest_shares": {"S268": 0.41, "H270": 0.09, "O245": 0.08, "O265": 0.06}}, {"eV": 1.11, "spin": "both", "filling": 1.0, "largest_shares": {"S268": 0.55, "O245": 0.1, "O129": 0.08}}]}, "end": {"iao_charges": {"S268": -0.35, "H269": 0.14, "H270": 0.42, "Hf47": 1.53, "O265": -0.78}, "localised orbitals over the valence edge of monoclinic HfO₂": [{"eV": 0.87, "spin": "both", "filling": 1.0, "largest_shares": {"S268": 0.6}}, {"eV": 0.94, "spin": "both", "filling": 1.0, "largest_shares": {"S268": 0.51, "O245": 0.15}}]}}, "ends_in_HSE06": {"start": [{"atom": "S268", "bonds_angstrom": {"H270": 1.339, "H269": 1.34, "Hf43": 2.796}, "bond_angles_degrees": [95.7, 108.0, 113.2]}, {"atom": "H269", "bonds_angstrom": {"S268": 1.34}}, {"atom": "H270", "bonds_angstrom": {"S268": 1.339}}, {"atom": "Hf47", "bonds_angstrom": {"O241": 1.932, "O245": 2.066, "O129": 2.143, "O117": 2.188, "O138": 2.189, "O265": 2.381, "O105": 2.689}}, {"atom": "O265", "bonds_angstrom": {"Si166": 1.642, "Hf41": 2.042, "Hf47": 2.381}, "bond_angles_degrees": [95.5, 109.8, 129.6]}], "end": [{"atom": "S268", "bonds_angstrom": {"H269": 1.338, "Hf47": 2.635, "Hf43": 2.656}, "bond_angles_degrees": [89.8, 99.7, 113.0]}, {"atom": "H269", "bonds_angstrom": {"S268": 1.338}}, {"atom": "H270", "bonds_angstrom": {"O265": 0.969}}, {"atom": "Hf47", "bonds_angstrom": {"O241": 1.891, "O245": 2.03, "O129": 2.163, "O138": 2.218, "O265": 2.606, "S268": 2.635, "O117": 2.642}}, {"atom": "O265", "bonds_angstrom": {"H270": 0.969, "Si166": 1.706, "Hf41": 2.281, "Hf47": 2.606}, "bond_angles_degrees": [91.1, 101.7, 103.4, 106.9, 122.0, 124.7]}]}, "near_atoms_in_HSE06_angstrom": {"start": {"H270": [-0.79, 0.19, 0.3], "O265": [1.3, -0.09, -0.7], "S268": [-2.08, 0.51, 0.44], "O145": [-0.38, -2.01, -0.76], "H269": [-1.86, 1.68, 1.07], "O245": [0.38, 2.1, 0.6], "Hf47": [0.5, 2.01, -1.46], "Si166": [2.59, 0.52, 0.12], "Hf41": [1.25, -1.45, -2.23], "O129": [-1.18, 1.07, -2.4], "O260": [2.43, 0.34, 1.73], "O138": [2.55, 1.97, -0.71], "Si152": [0.26, -3.38, -0.16], "Si155": [0.41, 2.74, 2.05], "O105": [1.03, 0.27, -3.44], "O253": [-3.04, -1.31, -1.34], "O237": [0.19, -3.4, 1.46], "O266": [3.91, -0.32, -0.18], "Hf43": [-3.19, 0.83, -2.1], "O199": [-1.11, 2.75, 2.64], "O241": [-0.48, 3.68, -1.45], "O130": [3.27, -1.23, -2.56], "O231": [-3.27, -0.04, 3.05], "O117": [1.71, 2.84, -3.08], "O142": [-4.17, -1.66, 1.26], "O133": [-4.77, 0.28, -0.51], "O141": [-4.02, 2.62, -0.78]}, "top, those over 0.1 Å from the start": {"H270": [0.0, 0.0, 0.0], "O265": [1.13, -0.16, -0.5], "S268": [-1.58, 0.41, 0.26], "H269": [-1.58, 1.44, 1.12], "O245": [0.58, 2.26, 0.66], "Hf47": [0.38, 2.04, -1.39], "O129": [-1.21, 1.13, -2.52], "O138": [2.49, 1.82, -0.83], "Si155": [0.48, 2.8, 2.14], "O266": [3.81, -0.41, -0.18], "O231": [-3.24, 0.03, 2.94]}, "end, those over 0.1 Å from the start": {"H270": [0.56, -0.63, 0.14], "O265": [1.26, -0.28, -0.43], "S268": [-1.76, 0.85, 0.12], "H269": [-2.08, 1.84, 0.96], "O245": [0.62, 2.2, 0.8], "Hf47": [0.23, 1.99, -1.18], "Hf41": [1.25, -1.52, -2.34], "O129": [-1.2, 1.09, -2.53], "O260": [2.5, 0.38, 1.82], "O138": [2.41, 1.77, -0.85], "Si155": [0.5, 2.77, 2.27], "O199": [-1.03, 2.69, 2.78], "O241": [-0.5, 3.73, -1.36], "O231": [-3.22, 0.03, 2.98], "O117": [1.7, 2.84, -3.2]}}, "run_times": ["r²SCAN relaxation in our DFT code (267 atoms): 128 s on 16 vCPUs (AMD EPYC).", "r²SCAN single point with a search for lower states in our DFT code, 4 runs (267 to 270 atoms): 174 to 347 s each on 32 vCPUs (AMD EPYC, Intel Xeon).", "sketches of the reaction's routes from a model of springs: 5 s on 2 vCPUs (Intel Xeon).", "searches for saddles and their ends with a learned potential, and not DFT (270 atoms): 56 s on one shared H100.", "r²SCAN single point in our DFT code, 2 runs (270 atoms): 74 to 106 s each on 16 vCPUs (AMD EPYC, Intel Xeon).", "r²SCAN relaxation of a reaction's end in our DFT code, 4 runs (270 atoms): 253 to 757 s each on 16 vCPUs (Intel Xeon).", "r²SCAN elastic band in our DFT code (270 atoms): 784 s on 32 vCPUs (Intel Xeon).", "HSE06 relaxation in our DFT code (267 atoms): 445 s on 32 vCPUs (AMD EPYC).", "HSE06 single point with a search for lower states in our DFT code (267 atoms): 61 s on one H200.", "HSE06 relaxation of a reaction's end in our DFT code, 2 runs (270 atoms): 369 to 427 s each on 32 vCPUs (AMD EPYC, Intel Xeon).", "HSE06 elastic band in our DFT code (270 atoms): 130 s on one H100.", "HSE06 single point with a search for lower states in our DFT code, 3 runs (270 atoms): 65 to 66 s each on one H100.", "HISS single point with a search for lower states in our DFT code, 3 runs (270 atoms): 84 to 86 s each on one H100.", "HISS single point with a search for lower states in our DFT code (267 atoms): 89 s on one H200.", "RPBE single point with a search for lower states in our DFT code, 4 runs (267 to 270 atoms): 86 to 146 s each on 32 vCPUs (AMD EPYC, Intel Xeon).", "r²SCAN+rVV10 single point with a search for lower states in our DFT code, 4 runs (267 to 270 atoms): 155 to 288 s each on 32 vCPUs (Intel Xeon).", "r²SCAN displacements of hydrogen in our DFT code, 3 runs (270 atoms): 279 to 543 s each on 16 vCPUs (AMD EPYC, Intel Xeon)."]}